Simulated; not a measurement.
{"formula": "SrEu2Al2Ge4", "space_group": "C2/m", "property": "magnetic ground state among collinear orders", "method": {"name": "r²SCAN", "program": "dft", "known_error": "On compounds whose moments are Eu's in our tests, it told rightly whether a magnet has a net moment or is an antiferromagnet in 40 of 65, gave a net moment to 25 of the 51 antiferromagnets, and gave moments to all 6 that have no magnetic order. Its competing phases and elements may have used any of our builds. Put on one zero, their energies agreed within 0.13 meV per atom in nine of ten, but about one magnetic run in fifty ended in another state."}, "notes": ["The moments are spins alone, and a site's is that within a sphere whose radius is about 0.4 of its atom's shortest bond.", "A label such as Ge1 counts that element's sites, in the structure's order.", "The polarisation is averaged over about 0.1 eV.", "Eu's filled 4f levels lie too high, and can add states of one spin at the Fermi level, so the polarisation may be far too large.", "r²SCAN puts Eu's filled 4f levels too high, which narrows the gap of a compound of divalent Eu or closes it, and its volume can be 5% too small.", "r²SCAN can choose the wrong magnetic order in a metal."], "caution": "Some of these results are doubtful; see the notes after them.", "structure": {"cell": {"a": 12.319, "b": 4.17, "c": 8.771, "beta": 110.62}, "sites": [["Sr", "2a", 0, 0, 0], ["Eu", "4i", 0.3931, 0, 0.3145], ["Al", "4i", 0.2964, 0, 0.6489], ["Ge", "4i", 0.1027, 0, 0.3928], ["Ge", "4i", 0.287, 0, 0.9446]], "relaxed_in": "r²SCAN", "starting_structure": "a calculated one from the Open Quantum Materials Database"}, "values": {"magnetic_order": "ferromagnetic", "kind_of_order_is_decided_in_this_method": false, "net_moment_μB_per_formula_unit": 14.01, "magnetisation_T": 0.77, "site_moments_μB": {"Eu": 6.82, "Ge1": -0.04}, "spin_polarisation_at_fermi_level_percent": 75, "list_of_orders": [{"order": "parallel spins", "energy_meV_per_magnetic_atom": 0}, {"order": "spins opposed in none of the Eu–Eu pairs at 3.39 Å, none at 4.17 Å, none at 5.79 Å, all at 5.95 Å and all at 6.90 Å", "energy_meV_per_magnetic_atom": 4.6}, {"order": "spins opposed in none of the Eu–Eu pairs at 3.39 Å, none at 4.17 Å, all at 5.79 Å, none at 5.95 Å and all at 6.90 Å", "energy_meV_per_magnetic_atom": 5.3}, {"order": "spins opposed in none of the Eu–Eu pairs at 3.39 Å, none at 4.17 Å, all at 5.79 Å, all at 5.95 Å and none at 6.90 Å", "energy_meV_per_magnetic_atom": 6.3}, {"order": "spins opposed in all of the Eu–Eu pairs at 3.39 Å, all at 4.17 Å, half at 5.79 Å, half at 5.95 Å and all at 6.90 Å", "energy_meV_per_magnetic_atom": 18.2}]}, "ground_state": {"method": "r²SCAN", "program": "dft", "energy_above_hull_meV_per_atom": 0}, "notes_on_the_results": {"notes": ["By their coarse meshes of k-points, the list's energies can be several meV off.", "The magnetic order is undecided, since the lowest states are too close to rank with confidence. One of them has opposed spins and no net moment, and the values are for another.", "This is the lowest state found from 13 collinear starts. The list's distances and energies, per Eu, are from rougher runs with fewer k-points, on the structure relaxed from parallel spins. With the full k-points, and relaxed only where that promised a gain, the best other state lies 3.6 meV per Eu higher. The list leaves out further states, from +9.4 up."]}}